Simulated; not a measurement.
{"formula": "C3H7MgNO7", "space_group": "P2_12_12_1", "property": "refractive index and optical absorption", "method": {"name": "r²SCAN+rVV10 by independent particles, moved to HSE06's gap, without excitons, local fields, phonons or spin–orbit coupling", "program": "dft", "known_error": "In our tests on 54 crystals with direct gaps over 1.2 eV, it missed the refractive index measured below the gap by 3% on average, while Abbe numbers were about a quarter too high, and absorption near the edge was often only half the measured."}, "notes": ["The onsets share the error of HSE06's gap. In our tests on 19 crystals other than halides to which it gave over 6 eV, HSE06 missed the measured gap, mostly an edge of absorption, by 0.65 eV on average, and was usually too narrow.", "Coordinates of k are in the reciprocal axes of the conventional cell.", "The remaining notes are on the crystal's structure and ground state.", "The gap in r²SCAN+rVV10 is typically 20 to 30% too narrow, by our tests."], "values": {"refractive_index_at_long_wavelengths": 1.52, "electronic_permittivity": 2.3, "refractive_index_at_589_nm": 1.53, "refractive_index_at_589_nm_by_polarisation": {"along a": 1.55, "along b": 1.55, "along c": 1.49}, "birefringence_at_long_wavelengths": 0.057, "birefringence_at_589_nm": 0.059, "abbe_number": 62, "onset_of_direct_absorption_at_1_per_μm_eV": 6.88, "onset_above_band_gap_eV": 0.23, "onset_of_direct_absorption_at_10_per_μm_eV": 7.28, "direct_absorption_at_589_nm_per_μm": 0, "efficiency_of_an_ideal_solar_cell_0.5_μm_thick_by_direct_absorption_percent": 0.0}, "structure": {"cell": {"a": 7.619, "b": 7.771, "c": 12.512}, "sites": [["N", "4a", 0.0038, 0.1354, 0.2307], ["H", "4a", 0.0399, 0.1463, 0.7091], ["H", "4a", 0.0585, 0.6075, 0.3411], ["H", "4a", 0.0891, 0.6702, 0.2114], ["H", "4a", 0.0935, 0.234, 0.2188], ["H", "4a", 0.0729, 0.3275, 0.0338], ["H", "4a", 0.2106, 0.0311, 0.2891], ["H", "4a", 0.214, 0.1646, 0.4819], ["Mg", "4a", 0.066, 0.4921, 0.5864], ["C", "4a", 0.0807, 0.7155, 0.7689], ["C", "4a", 0.1885, 0.7935, 0.0416], ["C", "4a", 0.1696, 0.2915, 0.9717], ["O", "4a", 0.0376, 0.8553, 0.0387], ["O", "4a", 0.092, 0.9878, 0.2685], ["O", "4a", 0.1017, 0.8633, 0.8085], ["O", "4a", 0.1342, 0.1687, 0.9112], ["O", "4a", 0.1918, 0.6205, 0.4667], ["O", "4a", 0.1871, 0.6436, 0.7065], ["O", "4a", 0.2386, 0.6833, 0.1095]], "relaxed_in": "r²SCAN+rVV10", "starting_structure": "a measured one from the Crystallography Open Database"}, "ground_state": {"method": "r²SCAN+rVV10", "program": "dft", "energy_above_hull_meV_per_atom": 219, "magnetic_order": "none"}, "notes_on_the_results": {"notes": ["Every transition is moved up by 1.40 eV, which makes the least direct gap 6.69 eV, as in HSE06. The band gap in HSE06 is 6.66 eV, and without phonons nothing is absorbed between the two.", "The transition across r²SCAN+rVV10's least direct gap, at a point near k = (0, 0.4, 0), is forbidden or nearly so: its Kane energy 2|p|²/m is under 0.01 eV. The first transition at that point whose mean Kane energy is 1 eV or more lies 1.34 eV higher.", "Some polarisation reaches 1 per μm at 6.85 eV, and at 6.94 eV all of them do, a spread of 0.09 eV. By axis, it is first reached at 6.89 eV along a, 6.94 eV along b and 6.85 eV along c.", "Up to 14 eV, the mean ε₂, smoothed by 0.1 eV, has peaks of 2.4 at 8.5 eV and 2.4 at 11.6 eV."]}, "run_times": {"this_property": ["HSE06 single point with band energies (76 atoms, 8 k-points, bands at 5 k-points): 62 s on 32 vCPUs (Intel Xeon).", "r²SCAN+rVV10 single point with independent-particle optics (76 atoms, 24 k-points, 12-point k-mesh for the optics, 333 bands, k·p interpolation between the k-points): 2.6 min on 16 vCPUs (Intel Xeon).", "r²SCAN+rVV10 single point with independent-particle optics (76 atoms, 24 k-points, 1 k-point for the optics, 122 empty bands): 73 s on 16 vCPUs (Intel Xeon).", "Together these used 95 vCPU-minutes."]}}